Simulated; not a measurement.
{"formula": "RbLiNpBr6", "space_group": "P-31c", "property": "refractive index and optical absorption", "method": {"name": "r²SCAN+rVV10 by independent particles, moved to HSE06's gap, without excitons, local fields, phonons or spin–orbit coupling", "program": "dft", "known_error": "We have no test on magnets, and in our tests on 54 other crystals with direct gaps over 1.2 eV, it missed the refractive index measured below the gap by 3% on average."}, "notes": ["In a magnet one shift for all transitions is crude, and those within an ion's own shell, which colour many such crystals, are missing. With Np, spin–orbit coupling could lower the edge by anything from almost nothing to about 1.2 eV, and no value from this spectrum is corrected for that. If p, d or f levels of Np form a band edge, spin–orbit coupling mixes them, which can brighten a weak or forbidden transition, though not one that parity forbids, and can shrink the spread between polarisations. r²SCAN+rVV10 misplaces the f levels of Np, so the transitions from or to them are unreliable.", "Spin–orbit coupling, which is left out, splits a partly filled f shell, and may change the gap and this spectrum markedly.", "The onsets share the error of HSE06's gap. We have no test on such magnets, and in our tests on four magnetic dioxides of actinides HSE06 missed the measured gap by 0.3 eV on average.", "The remaining notes are on the crystal's structure and ground state.", "A partly filled 5f shell has several states in r²SCAN, and a calculation can end in one that is up to 0.1 eV per atom above the lowest, with another gap and another ranking of the magnetic orders.", "The ground state's moments on neptunium are the spins alone, without the orbital moments that spin–orbit coupling brings. The real moments on neptunium, and their order, may be quite different, or they may vanish.", "r²SCAN puts the filled 5f levels of neptunium too high and the empty ones too low, so the real gap may be much wider than r²SCAN's, as it was by 1.5 to 2 eV in our tests of three dioxides.", "With spin–orbit coupling a gap in r²SCAN+rVV10 is usually too narrow, so it needn't be nearer the real one than the gap without.", "r²SCAN+rVV10 can choose the wrong magnetic order, or give one to a crystal that really has none."], "caution": "Some of these results are doubtful; see the notes after them.", "structure": {"cell": {"a": 7.074, "c": 14.901}, "sites": [["Rb", "2b", 0, 0, 0], ["Li", "2c", "1/3", "2/3", 0.25], ["Np", "2d", "2/3", "1/3", 0.25], ["Br", "12i", -0.003, 0.3656, 0.6434]], "relaxed_in": "r²SCAN+rVV10", "starting_structure": "a calculated one from the Alexandria database"}, "values": {"refractive_index_at_long_wavelengths": 1.76, "electronic_permittivity": 3.09, "refractive_index_at_589_nm": 1.8, "refractive_index_at_589_nm_by_polarisation": {"across c": 1.81, "along c": 1.79}, "birefringence_at_long_wavelengths": 0.018, "birefringence_at_589_nm": 0.023, "abbe_number": 23, "onset_of_direct_absorption_at_1_per_μm_eV": 3.28, "onset_above_band_gap_eV": 0.03, "onset_of_direct_absorption_at_10_per_μm_eV": 3.88, "direct_absorption_at_589_nm_per_μm": 0, "efficiency_of_an_ideal_solar_cell_0.5_μm_thick_by_direct_absorption_percent": 0.9}, "ground_state": {"method": "r²SCAN+rVV10", "program": "dft", "energy_above_hull_meV_per_atom": 34, "magnetic_order": "antiferromagnetic", "kind_of_order_is_decided_in_this_method": false}, "notes_on_the_results": {"notes": ["Every transition is moved up by 1.49 eV, which makes the least direct gap 3.27 eV, as in HSE06. That is also its band gap, to within 0.02 eV.", "The transition across r²SCAN+rVV10's least direct gap is forbidden or nearly so: its Kane energy 2|p|²/m is under 0.01 eV. The first transition at that point whose mean Kane energy is 1 eV or more lies 2.89 eV higher.", "Some polarisation reaches 1 per μm at 3.27 eV, but from 3.38 to 3.82 eV none does, and only at 3.84 eV do they all. By axis, it is first reached at 3.27 eV across c and 3.84 eV along c. In between, the strongest absorption falls back to 0.00 per μm, at 3.72 eV.", "Up to 10 eV, the mean ε₂, smoothed by 0.1 eV, has 6 peaks, of which the lowest in energy and the most prominent are 1.1 at 4.0 eV, 1.2 at 5.0 eV, 4.4 at 6.2 eV and 3.2 at 7.9 eV.", "The order of its spins splits polarisations that the given structure makes alike, so the spread of the onsets is unsure, and the birefringence may owe something to that order.", "A weaker band lies below the main absorption, and the onset at 1 per μm may be either's.", "The remaining notes are on the crystal's structure and ground state.", "The magnetic order is undecided, since the states that were compared may fill their orbitals differently.", "The ground state's band edges weren't searched for again with spin–orbit coupling, so its gap with that may be too wide."]}, "run_times": {"this_property": ["HSE06 single point with band energies, 2 runs (36 atoms, 9 k-points, bands at 8 k-points, spin-polarised): 3.0 to 3.5 h each on 32 vCPUs (Intel Xeon).", "PBEsol+U single point, 2 runs (36 atoms, 4 k-points, spin-polarised): 97 s to 3.0 min each on 4 vCPUs (Intel Xeon).", "PBEsol+U single point (36 atoms, 4 k-points, spin-polarised): 3.6 min on 16 vCPUs (Intel Xeon).", "PBEsol+U search for the lowest filling of the orbitals (36 atoms, 4 k-points, spin-polarised, light settings): 8.4 min on 16 vCPUs (Intel Xeon).", "r²SCAN+rVV10 single point with independent-particle optics, 2 runs (36 atoms, 32 k-points, spin-polarised): 17 min (1 k-point for the optics, 121 empty bands) and 61 min (266 empty bands, k·p interpolation between the k-points) on 32 vCPUs (Intel Xeon).", "Together these used 254 vCPU-hours."]}}